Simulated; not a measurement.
{"formula": "SrHgPaBr6", "space_group": "P-31c", "property": "effective masses", "method": {"name": "r²SCAN+rVV10 without spin–orbit coupling or phonons, as the bare bands' conductivity masses, averaged over each edge's carriers at 300 K", "program": "The DFT code and BoltzTraP2 26.3.1"}, "notes": ["A carrier's mass is the harmonic mean over directions.", "The distance to the next band is the least at one k-point, among the states within 0.1 eV of the edge.", "A density-of-states mass is that of one band with both spins which would hold as many carriers.", "The moments are held in their order, which a real crystal may have lost at 300 K. Another order, even of nearly the same energy, can halve or double a heavy mass.", "Values are capped at 50 mₑ. A heavier mass is only rough, and the interpolation's noise can make it far too light.", "In reality an actinide's 5f bands are much changed by spin–orbit coupling and by correlation, which are left out, so the figures for any edge that is made of them are only a rough guide.", "The remaining notes are on the crystal's structure and ground state.", "Few compounds of Pa have been made, so a missing competing phase is likelier than usual.", "A partly filled 5f shell has several states in r²SCAN, and a calculation can end in one that is up to 0.1 eV per atom above the lowest, with another gap and another ranking of the magnetic orders.", "r²SCAN puts the filled 5f levels of protactinium too high and the empty ones too low, so the real gap may be much wider than r²SCAN's, as it was by 1.5 to 2 eV in our tests of three dioxides.", "With spin–orbit coupling a gap in r²SCAN+rVV10 is usually too narrow, so it needn't be nearer the real one than the gap without.", "r²SCAN+rVV10 can choose the wrong magnetic order, or give one to a crystal that really has none."], "caution": "Some of these results are doubtful; see the notes after them.", "values": {"electron_mass_mₑ": 25, "electron_masses_by_direction_mₑ": {"in the ab plane": 18, "along c": "over 50"}, "electron_density_of_states_mass_mₑ": 14, "effective_density_of_conduction_states_at_300_K_per_cm3": 1.3e+21, "conduction_bottom_at": "M", "distance_to_the_next_conduction_band_of_its_spin_eV": 0.0, "distance_to_the_conduction_bottom_of_the_other_spin_eV": 0.45, "hole_mass_mₑ": "over 50", "hole_masses_by_direction_mₑ": {"in the ab plane": "over 50", "along c": "over 50"}, "hole_density_of_states_mass_mₑ": 10, "effective_density_of_valence_states_at_300_K_per_cm3": 8.3e+20, "valence_top_at": "Γ", "distance_to_the_next_valence_band_of_its_spin_eV": 0.0, "distance_to_the_valence_top_of_the_other_spin_eV": 0.5}, "structure": {"cell": {"a": 7.751, "c": 13.992}, "sites": [["Sr", "2c", "1/3", "2/3", 0.25], ["Hg", "2b", 0, 0, 0], ["Pa", "2d", "2/3", "1/3", 0.25], ["Br", "12i", 0.0231, 0.3948, 0.6313]], "relaxed_in": "r²SCAN+rVV10", "starting_structure": "a calculated one from the Alexandria database"}, "ground_state": {"method": "r²SCAN+rVV10", "program": "dft", "energy_above_hull_meV_per_atom": 103, "magnetic_order": "ferromagnetic", "kind_of_order_is_decided_in_this_method": false}, "notes_on_the_results": {"notes": ["Electrons, whose edge lies at M: 17.5 mₑ in the ab plane and 140 along c, with a harmonic mean of 24.7. Their density-of-states mass, that of one band with both spins which would hold as many carriers as all their valleys do, is 14.0 mₑ. At the edge's own wavevector, the next band of its spin lies 0.03 eV higher. Among the states within 0.1 eV of the edge, that vertical distance falls to zero. The other spin's edge lies about 0.45 eV higher.", "Holes, whose edge lies at Γ: 150 mₑ in the ab plane and 110 along c, with a harmonic mean of 140. Their density-of-states mass, that of one band with both spins which would hold as many carriers as all their valleys do, is 10.3 mₑ. At the edge's own wavevector, the next band of its spin lies 0.04 eV lower. Among the states within 0.1 eV of the edge, that vertical distance falls to zero. The other spin's edge lies about 0.50 eV lower.", "The gap of these bands, 1.18 eV, is well under HSE06's, 2.61, so their edges may be other states than the real ones, or have other shapes.", "The remaining notes are on the crystal's structure and ground state.", "The crystal's relaxation moved far from the starting structure.", "The crystal's strongest bonds, judged by their lengths, formed layers before its relaxation, and now form a three-dimensional network.", "The ground state's moments on protactinium are the spins alone, without the orbital moments that spin–orbit coupling brings. The real moments on protactinium, and their order, may be quite different, or they may vanish.", "The magnetic order is undecided, since the lowest states are too close to rank with confidence. The spins lie 7.8 Å or more apart and hardly couple, so they would be paramagnetic at all but the lowest temperatures."], "on_the_method": {"known_error": "We have no test on magnets or on bands as narrow as its electrons' and holes', whose masses depend strongly on the functional, and whose real carriers often hop as small polarons."}}, "run_times": {"this_property": ["r²SCAN+rVV10 single point with band energies, 4 runs (18 atoms, 75 k-points, spin-polarised): from 33 s (bands at 12 k-points) to 4.2 min (bands at 320 k-points) on 16 vCPUs (Intel Xeon), summing to 7.8 min.", "BoltzTraP2, band interpolation and Boltzmann transport (18 atoms, 21 bands, 63 irreducible k-points): 5 s on 4 vCPUs (AMD EPYC).", "Together these used 2.1 vCPU-hours."]}}